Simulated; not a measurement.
{"formula": "Cs2UOBr5", "space_group": "I4mm", "property": "Bader charges", "method": {"name": "r²SCAN+U (U = 1 eV on uranium), with Bader's analysis of the density", "program": "our DFT code", "known_error": "In our tests on over 100 crystals, our DFT code's and VASP's mean charges of an element differed by 0.01 e in the median, and by about 0.3 e at most, in perchlorates, where our DFT code's match a calculation with all the electrons."}, "notes": ["Sites are numbered by element in the order of the structure's list, and are given only where an element's atoms differ by 0.05 e or more.", "A Bader charge is not an oxidation state: in a salt it's usually smaller, and in an alloy it also counts how the atoms share the space.", "Our own script averages the atoms' charges, and gives any maximum of the density on a bond between two like atoms of a non-metal or metalloid to those atoms.", "The values leave out spin–orbit coupling.", "The remaining notes are on the crystal's structure and ground state.", "The ground state's moments on uranium are the spins alone, without the orbital moments that spin–orbit coupling brings. The real moments on uranium, and their order, may be quite different, or they may vanish.", "In our tests on UO₂, CeO₂ and CeF₃, the gap in r²SCAN+U was about 1 to 3 eV too narrow (against the measured gaps in Chen and Kaltsoyannis, J. Phys. Chem. C 126, 11426, 2022; Lukens et al., Chemical Science, 2023; and Itoh et al., Journal of Luminescence, 2009).", "With spin–orbit coupling a gap in r²SCAN+U is usually too narrow, so it needn't be nearer the real one than the gap without.", "r²SCAN+U can choose the wrong magnetic order, or give one to a crystal that really has none."], "caution": "The crystal's structure or ground state is in some doubt; see the notes after the results.", "structure": {"cell": {"a": 7.978, "c": 10.63}, "sites": [["Cs", "4b", 0, 0.5, 0], ["U", "2a", 0, 0, 0.24], ["O", "2a", 0, 0, 0.0704], ["Br", "2a", 0, 0, 0.498], ["Br", "8c", 0.249, 0.249, 0.2497]], "relaxed_in": "r²SCAN+U (U = 1 eV on uranium)", "starting_structure": "a calculated one from the Alexandria database"}, "values": {"mean_charges_e": {"Cs": 0.88, "U": 2.46, "O": -0.97, "Br": -0.65}, "charges_of_unlike_sites_e": {"Br1": -0.58, "Br2": -0.67}, "mean_basin_volumes_Å3": {"Cs": 41.0, "U": 18.5, "O": 21.7, "Br": 41.0}}, "ground_state": {"method": "r²SCAN+U", "program": "our DFT code", "energy_above_hull_meV_per_atom": 27, "magnetic_order": "antiferromagnetic", "kind_of_order_is_decided_in_this_method": false}, "notes_on_the_results": {"notes": ["The basins leave out 3% of the cell, where the density is under 0.001 electrons per bohr³.", "The remaining notes are on the crystal's structure and ground state.", "The magnetic order is undecided, since the lowest states are too close to rank with confidence. The spins lie 7.8 Å or more apart and hardly couple, so they would be paramagnetic at all but the lowest temperatures.", "The gap depends on the order: in r²SCAN+U and on the same k-points, another state, with a net moment of 1.0 μB per formula unit, has a gap that is 0.06 eV narrower."]}, "run_times": {"this_property": ["Our DFT code, r²SCAN+U single point with Bader charges (18 atoms, 64 k-points, spin-polarised): 65 s on 16 vCPUs (Intel Xeon)."]}}